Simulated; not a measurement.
{"formula": "Ga1.25Ag0.75O3", "space_group": "C2/m", "property": "random alloy", "of": {"alloy": "(Ga1-xAgx)2O3", "x": 0.375}, "method": {"name": "r²SCAN on a special quasirandom cell of 60 atoms, at 0 K and without the entropy of mixing", "program": "The DFT code, and icet 4.0 for the arrangement", "known_error": "We have no test on such alloys, and in our tests on eight alloys of two metals, the mixing energy missed the measured or fitted one by 17 meV per atom on average, and by 48 in Cu–Au."}, "notes": ["The distances are means over each shared site's 4 or 6 nearest atoms in the structure that is given, and leave out any bond that the cell has formed since.", "Ag is spread evenly over 2 kinds of site, though real atoms may prefer one.", "The formation energy is relative to α-Ga, fcc Ag and O₂ molecules."], "caution": "Some of these results are doubtful; see the notes after them.", "structure": {"cell": {"a": 11.697, "b": 3.246, "c": 6.317, "beta": 106.9}, "sites": [[{"Ga": 0.625, "Ag": 0.375}, "4i", 0.1201, 0, 0.3186], [{"Ga": 0.625, "Ag": 0.375}, "4i", 0.3507, 0, 0.1732], ["O", "4i", 0.174, 0, 0.625], ["O", "4i", 0.17, 0, 0.0559], ["O", "4i", 0.4799, 0, 0.7354]], "relaxed_in": "r²SCAN", "starting_structure": "one between the relaxed Ga2O3 and Ag2O3, both begun in the structure of Ga2O3, which is a measured one from the Crystallography Open Database"}, "values": {"mixing_energy_meV_per_atom": 66.8, "interaction_parameter_eV_per_shared_site": 0.712, "formation_energy_eV_per_atom": -1.181, "density_g_per_cm3": 6.27, "volume_Å3_per_atom": 11.44, "volume_above_vegards_law_percent": 1.0, "mean_lengths_of_the_given_structures_bonds_Å": {"Ga–O": 1.97, "Ag–O": 2.16}}, "ground_state": {"method": "r²SCAN", "program": "dft", "energy_above_hull_meV_per_atom": 199}, "notes_on_the_results": {"notes": ["The cell didn't keep the structure that is given, since its atoms lie 0.31 Å (rms) from their sites and it was strained by 4%, so its values are those of a distorted form.", "The cell has no gap in r²SCAN, so HSE06 wasn't run.", "Ag2O3 keeps this space group, but differs much from Ga2O3 in its atoms' places or its cell's shape, and the mixing energy and Vegard's law are taken from that form.", "By a learned potential, Ag2O3 would distort in this structure and gain 94 meV per atom. Its energy and volume leave that out, while the alloy's cell was free to distort, so the mixing energy may be too low, and the departure from Vegard's law may be the distortion's.", "Among measured and predicted phases the hull is of AgGaO2 (P6_3/mmc), Ga2O3 (C2/m) and solid O2 (C2/m), and lies 132 meV per atom below those end members.", "The mixing energy takes the end members on the cell's own k-points, and would be 66.7 meV per atom with them on their usual meshes. In our tests on small cells of metals, the k-points left errors of up to 4 meV per atom in the mixing energy.", "Neither end member was found to have moments, and the cell was calculated without spin. Another cell, which was started with parallel spins on Ag, gave a mixing energy of 67.5 meV per atom, at x = 0.375.", "The structure is the supercell's average, in Ga2O3's symmetry, and the atoms lie up to 0.69 Å from its sites. A learned potential took the relaxation's first steps, and DFT finished it."]}, "run_times": {"this_property": ["r²SCAN single point, 2 runs (10 atoms): 12 s (405 k-points) and 21 s (96 k-points, spin-polarised) on 4 vCPUs (Intel Xeon).", "r²SCAN relaxation (10 atoms, 96 k-points, 6 steps): 25 s on 4 vCPUs (Intel Xeon).", "r²SCAN single point with band energies, 3 runs (10 atoms, 96 k-points): from 13 s (bands at 34 k-points) to 35 s (bands at 179 k-points) on 4 vCPUs (Intel Xeon), summing to 63 s.", "The learned potential PET-MAD, first guess at the structure, which DFT may not use (10 atoms): 12 s on 4 vCPUs (AMD EPYC).", "r²SCAN single point, 13 runs (10 atoms): from 6 s (144 k-points, light settings) to 24 s (144 k-points, spin-polarised, light settings) on 4 vCPUs (Intel Xeon), summing to 3.4 min.", "r²SCAN single point, 9 runs: from 6 s (20 atoms, 80 k-points, spin-polarised, light settings) to 5.6 min (60 atoms, 140 k-points, spin-polarised) on 16 vCPUs, summing to 11 min.", "r²SCAN relaxation, 6 runs: from 3 s (10 atoms, 120 k-points, 2 steps) to 4.5 min (60 atoms, 60 k-points, spin-polarised, 5 steps) on 16 vCPUs, summing to 8.8 min.", "r²SCAN single point with band energies (10 atoms, 392 k-points, bands at 451 k-points): 9 s on 16 vCPUs (Intel Xeon).", "The learned potential PET-OMat, relaxations of the shaken end members, with the choice of their supercell (60 atoms): 53 s on 4 vCPUs (Intel Xeon).", "icet and the learned potential PET-OMat, search for a special quasirandom structure, and its relaxation to start DFT from (60 atoms): 43 s on 4 vCPUs (Intel Xeon).", "r²SCAN relaxation, unconverged, 3 runs (60 atoms, 60 k-points, 6 steps): from 4.8 min to 11 min (spin-polarised) on 16 vCPUs (Intel Xeon), summing to 20 min.", "Together these used 11 vCPU-hours.", "Its runs, timed or not, include those on its pure end members."]}}